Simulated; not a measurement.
{"formula": "TlGaSiO4", "space_group": "P6_3", "property": "electric field gradients and quadrupole couplings", "method": {"name": "r²SCAN", "program": "dft", "known_error": "In our tests on 74 crystals, 83 quadrupole couplings of various elements lay typically 10% from the measured ones, and within 25% four times in five, though small ones can be far off."}, "notes": ["The gradients are for atoms at rest. Vzz is the tensor's principal value of largest size. A coupling is the size of eQVzz/h, for the isotope's tabulated quadrupole moment Q (Stone, IAEA, INDC(NDS)-0833, 2021). A site's number counts its element's sites in the structure's order.", "Spin–orbit coupling is left out, which can move the gradients at and beside Tl. In our tests it moved some heavy elements' by next to nothing, and Bi's in Bi₂Se₃ by over half.", "We haven't compared a gradient at Tl with measurement, so the known error doesn't cover it.", "The remaining notes are on the crystal's structure and ground state.", "The gap in r²SCAN is typically 20 to 30% too narrow, by our tests.", "With spin–orbit coupling a gap in r²SCAN is usually too narrow, so it needn't be nearer the real one than the gap without."], "values": {"sites": {"Tl": {"Vzz_1e21_V_per_m2": -3.76, "asymmetry": 0.0}, "Ga": {"Vzz_1e21_V_per_m2": 1.6, "asymmetry": 0.0, "Vzz_axis": "along c (towards a neighbouring O)", "isotope": "69Ga", "quadrupole_coupling_size_MHz": 6.63, "highest_NQR_line_MHz": 3.32}, "Si": {"Vzz_1e21_V_per_m2": 0.4, "asymmetry": 0.0}, "O1": {"Vzz_1e21_V_per_m2": 8.99, "asymmetry": 0.0, "isotope": "17O", "quadrupole_coupling_size_MHz": 5.56, "highest_NQR_line_MHz": 1.67}, "O2": {"Vzz_1e21_V_per_m2": 8.14, "asymmetry": 0.35, "isotope": "17O", "quadrupole_coupling_size_MHz": 5.04, "highest_NQR_line_MHz": 1.48}}}, "structure": {"cell": {"a": 5.263, "c": 8.996}, "sites": [["Tl", "2a", 0, 0, 0], ["Ga", "2b", "1/3", "2/3", 0.2006], ["Si", "2b", "1/3", "2/3", 0.8176], ["O", "2b", "1/3", "2/3", 0.9978], ["O", "6c", 0.0237, 0.6302, 0.7601]], "relaxed_in": "r²SCAN", "starting_structure": "a calculated one, made by putting other elements into a structure from the Materials Project or the Crystallography Open Database and relaxing it with the learned potential PET-OMat"}, "ground_state": {"method": "r²SCAN", "program": "dft", "energy_above_hull_meV_per_atom": 0, "magnetic_order": "none"}, "notes_on_the_results": {"notes": ["By Löwdin's projections, Ga's p orbital along the axis of Vzz holds 0.42 electrons, and the two across it 0.42 each on average. These counts move charge from anions to cations, so they compare only between sites with like neighbours, and to about 0.03 electron. In our tests an imbalance of under 0.2 electron followed the gradient poorly."]}, "run_times": {"this_property": ["r²SCAN single point with electric field gradients (14 atoms, 245 k-points): 20 s on 4 vCPUs (Intel Xeon).", "r²SCAN single point (14 atoms, 245 k-points): 31 s on 4 vCPUs (Intel Xeon).", "Together these used 3.4 vCPU-minutes."]}}